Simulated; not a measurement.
{"material": "amorphous Sn₅₇Ga₃₄Ge₉ oxide", "family": "amorphous oxide semiconductors", "design": {"base": "Sn", "second": "Ga", "second_percent": 34, "third": "Ge", "third_percent": 9, "fourth": null, "fourth_percent": 0}, "nominal_atomic_percent": {"Ga": 12.01, "Ge": 3.18, "O": 64.66, "Sn": 20.14}, "method": "One cell of this glass, which learned potentials quenched from the melt and DFT then relaxed. One cell's values scatter about the glass's. Springs kept the hot anions from pairing. So fast a quench leaves more disorder than a real glass has, and the composition may really crystallise or unmix. VASP then calculated the cells in r²SCAN+rVV10 at one k-point, without spin. A cell counts as relaxed if no force is over 0.15 eV/Å. A learned potential proposes how the ions follow a strain or a field, and directions in which it slides are pinned. That can leave one cell's modulus a fifth too high. The moduli are Voigt's averages, an upper bound. Neighbours are counted within 1.32 times the cation's usual distance to its three nearest anions, and their means are over the cations. The mean bond length averages each kind of bond's median. The formation energy is from the elements' crystals and molecules, whose runs had their own cutoff and k-meshes, with no correction. The electrons' responses are plain r²SCAN's. The spectrum is of independent electrons on a finer mesh, with the empty bands raised by HSE06's shift. Tauc's line is fitted where α is 30,000 to 200,000 per cm, and no gap is given where it ends well below the cells' lowest transitions. The index is at 633 nm, from ε∞ in a finite field, with that spectrum's dispersion.", "check_against_measurements": {"summary": "Against measurements on dense films and bulk glasses of oxides and oxynitrides, this method's mean error, and its root-mean-square error in a change, were: density 1% low and 5% (45 cases); Young's modulus 18% low and 21% (29 cases); index 1% high and 3% (34 cases); dielectric constant κ 3% low and 37% (76 cases); Tauc gap 13% low and 23% (31 cases, and 1 with no value). Over amorphous materials of all sorts, they were 1% high and 2% for 50 bond lengths, and 1% high and 13% for 53 coordination numbers. No formation energy or thermal conductivity was compared.", "properties": {"density": {"bar": "met", "least_change_taken_as_resolved": "12%"}, "Young's modulus": {"bar": "missed, with an error in a change of 21% (23% among films), against a bar of 11% and 64% for predicting no change", "least_change_taken_as_resolved": "26%"}, "refractive index": {"bar": "missed, with an error in a change of 4.1% among films, against a bar of 3.5% and 19% for predicting no change", "least_change_taken_as_resolved": "7%"}, "dielectric constant κ": {"bar": "missed, with an error in a change of 37% (45% among films), against a bar of 15% and 90% for predicting no change", "least_change_taken_as_resolved": "57%"}, "mean bond length": {"bar": "missed, with an error in a change of 2.7% among films, against a bar of 2% and 22% for predicting no change", "least_change_taken_as_resolved": "4%"}, "mean coordination number": {"bar": "missed, with an error in a change of 13% (15% among films), against a bar of 10% and 69% for predicting no change", "least_change_taken_as_resolved": "17%"}}}, "atoms_in_the_cell": {"Ga": 12, "Ge": 4, "O": 66, "Sn": 20}, "density_g_per_cm3": 6.014, "youngs_modulus_gpa": 132.532, "mean_coordination": 5.389, "mean_bond_length_angstrom": 2.002, "formation_energy_ev_per_atom": -1.811, "bulk_modulus_gpa": 114.361, "shear_modulus_gpa": 50.706, "failures": [], "structure_from_the_learned_potential": {"cubic_cell_side_angstrom": 10.806, "positions_angstrom": {"Ga": [[2.147, 6.218, 9.885], [6.659, 1.758, 5.767], [0.937, 4.063, 8.56], [0.063, 6.777, 4.938], [3.871, 10.608, 5.754], [1.41, 9.204, 4.409], [6.372, 4.035, 1.383], [3.871, 1.129, 8.816], [6.586, 6.408, 6.57], [4.691, 8.291, 1.63], [8.086, 8.02, 0.85], [8.948, 5.655, 2.855]], "Ge": [[0.253, 8.812, 7.513], [5.421, 4.184, 4.328], [5.664, 0.032, 3.373], [6.414, 7.324, 3.782]], "O": [[0.358, 5.698, 9.311], [6.546, 7.642, 8.103], [10.118, 5.92, 1.477], [0.169, 10.547, 7.528], [5.707, 3.079, 2.99], [9.934, 8.801, 1.187], [9.826, 0.51, 3.173], [2.761, 3.358, 6.368], [2.079, 5.357, 0.708], [6.689, 4.803, 10.537], [3.204, 1.919, 10.487], [0.582, 7.749, 3.48], [8.85, 4.136, 8.714], [3.987, 9.529, 0.521], [1.383, 2.258, 8.37], [8.159, 6.877, 10.177], [7.986, 4.148, 2.31], [2.394, 10.7, 9.287], [1.459, 4.978, 3.135], [8.106, 1.399, 1.388], [10.153, 0.473, 9.92], [9.984, 1.945, 6.891], [2.667, 4.906, 8.592], [0.188, 4.444, 6.788], [1.779, 6.276, 5.597], [4.174, 0.486, 4.1], [4.451, 4.403, 1.277], [8.06, 10.133, 7.509], [7.043, 0.874, 4.092], [10.472, 2.896, 2.482], [0.152, 8.445, 5.787], [3.114, 0.822, 7.033], [1.641, 9.922, 2.71], [2.49, 2.405, 2.506], [3.981, 6.981, 9.698], [2.952, 7.558, 2.114], [6.555, 5.526, 4.648], [1.845, 8.07, 7.977], [6.493, 7.928, 5.425], [8.186, 2.984, 4.911], [5.827, 9.089, 3.03], [0.533, 3.279, 10.453], [0.803, 2.534, 4.824], [0.687, 0.694, 1.149], [4.946, 2.656, 8.458], [5.429, 3.231, 5.789], [8.393, 5.838, 6.864], [9.802, 8.068, 8.375], [7.899, 7.236, 2.721], [5.301, 0.615, 1.74], [3.121, 8.911, 5.229], [5.418, 10.778, 9.296], [6.023, 5.042, 8.128], [9.733, 5.457, 4.512], [3.76, 4.748, 4.16], [4.225, 8.96, 7.7], [1.421, 0.171, 4.966], [5.157, 6.666, 2.732], [5.67, 0.145, 6.319], [7.746, 1.554, 9.56], [7.817, 9.857, 0.396], [7.534, 2.473, 7.25], [1.588, 7.992, 10.507], [6.15, 7.749, 0.538], [5.867, 2.515, 0.248], [4.525, 6.07, 6.505]], "Sn": [[6.045, 6.554, 9.756], [9.081, 3.825, 6.54], [3.232, 8.944, 9.623], [1.009, 1.188, 3.148], [6.58, 0.606, 0.127], [6.198, 9.609, 7.725], [8.635, 2.255, 3.122], [4.203, 4.204, 7.416], [9.116, 0.773, 8.235], [6.891, 3.335, 9.058], [4.103, 2.343, 1.415], [0.467, 4.325, 1.354], [3.166, 7.469, 6.583], [1.181, 1.41, 6.552], [3.281, 5.614, 2.379], [1.072, 8.294, 1.619], [1.226, 1.363, 10.188], [9.578, 0.0, 1.086], [1.72, 4.3, 5.019], [9.313, 6.173, 8.744]]}}, "structure_relaxed_by_dft": {"cubic_cell_side_angstrom": 10.796, "positions_angstrom": {"Ga": [[2.153, 6.21, 9.877], [6.655, 1.762, 5.757], [0.934, 4.061, 8.555], [0.056, 6.761, 4.955], [3.849, 10.603, 5.73], [1.395, 9.189, 4.407], [6.372, 4.033, 1.377], [3.872, 1.121, 8.806], [6.575, 6.392, 6.581], [4.681, 8.277, 1.64], [8.085, 8.009, 0.863], [8.942, 5.647, 2.865]], "Ge": [[0.257, 8.811, 7.526], [5.422, 4.185, 4.322], [5.655, 0.037, 3.367], [6.408, 7.329, 3.798]], "O": [[0.361, 5.699, 9.307], [6.549, 7.642, 8.11], [10.122, 5.926, 1.479], [0.175, 10.549, 7.515], [5.709, 3.065, 2.988], [9.916, 8.794, 1.19], [9.812, 0.505, 3.17], [2.754, 3.341, 6.36], [2.087, 5.339, 0.71], [6.687, 4.797, 10.518], [3.202, 1.923, 10.477], [0.536, 7.737, 3.481], [8.85, 4.136, 8.707], [4.004, 9.523, 0.51], [1.373, 2.252, 8.364], [8.155, 6.866, 10.177], [7.983, 4.144, 2.305], [2.379, 10.682, 9.294], [1.452, 4.983, 3.139], [8.103, 1.409, 1.369], [10.144, 0.464, 9.909], [9.975, 1.955, 6.876], [2.674, 4.899, 8.578], [0.198, 4.45, 6.777], [1.788, 6.27, 5.6], [4.155, 0.505, 4.075], [4.449, 4.401, 1.275], [8.056, 10.131, 7.481], [7.044, 0.871, 4.078], [10.457, 2.898, 2.49], [0.154, 8.433, 5.8], [3.108, 0.814, 7.035], [1.635, 9.904, 2.699], [2.471, 2.421, 2.479], [3.985, 6.972, 9.695], [2.935, 7.547, 2.126], [6.563, 5.53, 4.649], [1.851, 8.059, 7.977], [6.456, 7.936, 5.45], [8.172, 2.988, 4.898], [5.826, 9.082, 3.034], [0.524, 3.274, 10.451], [0.806, 2.531, 4.812], [0.682, 0.701, 1.151], [4.949, 2.653, 8.45], [5.417, 3.232, 5.785], [8.399, 5.85, 6.859], [9.796, 8.07, 8.397], [7.896, 7.234, 2.736], [5.293, 0.614, 1.728], [3.119, 8.891, 5.21], [5.42, 10.759, 9.272], [6.026, 5.045, 8.11], [9.723, 5.419, 4.529], [3.752, 4.733, 4.154], [4.224, 8.947, 7.684], [1.436, 0.172, 4.964], [5.142, 6.658, 2.754], [5.664, 0.147, 6.291], [7.739, 1.542, 9.533], [7.8, 9.845, 0.401], [7.523, 2.498, 7.236], [1.588, 7.983, 10.504], [6.149, 7.729, 0.555], [5.869, 2.515, 0.235], [4.521, 6.052, 6.484]], "Sn": [[6.043, 6.551, 9.752], [9.077, 3.837, 6.517], [3.229, 8.933, 9.615], [1.007, 1.186, 3.143], [6.571, 0.602, 0.115], [6.196, 9.594, 7.685], [8.621, 2.246, 3.114], [4.2, 4.19, 7.406], [9.119, 0.772, 8.217], [6.89, 3.333, 9.046], [4.104, 2.347, 1.412], [0.471, 4.318, 1.361], [3.173, 7.461, 6.578], [1.186, 1.418, 6.542], [3.276, 5.607, 2.38], [1.053, 8.265, 1.626], [1.228, 1.363, 10.182], [9.567, 0.001, 1.079], [1.718, 4.298, 5.016], [9.309, 6.171, 8.743]]}}, "run_times": ["melt and quench on the learned potential PET-MAD-S 1.6 (with VASP's single points, to correct its pressure), 6 runs (99 to 102 atoms): 2,926 to 5,367 s each on 16 vCPUs (AMD EPYC).", "r²SCAN+rVV10 relaxation in VASP, 6 runs (99 to 102 atoms): 513 to 1,443 s each on 16 vCPUs (AMD EPYC).", "r²SCAN response to a field in VASP, 4 runs (99 atoms): 2,187 to 3,104 s each on 16 vCPUs (AMD EPYC, Intel Xeon).", "r²SCAN+rVV10 force constants in VASP, 4 runs (99 atoms): 1,071 to 1,322 s each on 16 vCPUs (AMD EPYC, Intel Xeon).", "r²SCAN+rVV10 elastic constants in VASP, 6 runs (99 to 102 atoms): 1,607 to 3,273 s each on 16 vCPUs (AMD EPYC).", "HSE06 levels in VASP, 4 runs (99 atoms): 323 to 453 s each on 16 vCPUs (AMD EPYC).", "r²SCAN optical spectrum in VASP, 4 runs (99 atoms): 1,087 to 3,307 s each on 16 vCPUs (AMD EPYC, Intel Xeon)."]}